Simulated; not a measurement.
{"formula": "Pd2Cu2Zn7", "space_group": "Imm2", "property": "optical response and colour of a metal", "method": {"name": "r²SCAN", "program": "dft", "known_error": "In our tests on 21 metals, its reflectance near 633 nm missed the measured one by 4 percentage points in the median, but by 19 to 28 in copper, TiN and AuAl₂, and in an earlier test by 38 in VN."}, "notes": ["The spectrum is that of independent particles, without local fields or spin–orbit coupling. The free electrons' damping isn't calculated, but taken as 0.1 eV. The transitions between bands are smeared by 0.1 eV, and their lifetimes, which would smooth peaks and dips, are left out.", "A reflectance is a flat surface's at normal incidence, and the colour is that of its mirror reflection in daylight. They and ε are means over polarisations. The film is free-standing and has that mean ε, and the sunlight is AM1.5G. The sphere is far smaller than the wavelength, and a value for a range is a mean over photon energy.", "The lowest plasmon is taken as the first energy at which ε₁ rises through zero with an ε₂ under 2, or under 5 if that zero is sharp. The strongest peak of energy loss can lie far higher. Over 8 eV ε₁ often grazes zero, so the plasmon can be many eV wide, and another zero could have counted. Its energy hasn't been tested against measurement."], "structure": {"cell": {"a": 4.155, "b": 10.843, "c": 6.779}, "sites": [["Pd", "4d", 0, 0.2224, 0], ["Cu", "2a", 0, 0, 0.2538], ["Cu", "2b", 0, 0.5, 0.0053], ["Zn", "2a", 0, 0, 0.8875], ["Zn", "4d", 0, 0.1348, 0.5536], ["Zn", "4d", 0, 0.357, 0.3078], ["Zn", "4d", 0, 0.37, 0.6968]], "relaxed_in": "r²SCAN", "starting_structure": "a calculated one from the Alexandria database"}, "values": {"unscreened_plasma_energy_of_free_electrons_eV": 6.96, "least_unscreened_plasma_energy_over_polarisations_eV": 6.42, "polarisation_of_plasmon_and_onset": "along a", "lowest_plasmon_eV": 12.84, "interband_onset_eV": null, "reflectance_percent": {"450 nm": 56, "550 nm": 63, "633 nm": 70, "650 nm": 72}, "permittivity_at_633_nm": {"ε1": -12, "ε2": 12}, "interband_ε2": {"0.5 eV": 70, "0.75 eV": 51, "1 eV": 32, "1.25 eV": 21, "1.5 eV": 18, "2 eV": 12, "3 eV": 10, "5 eV": 5.2}, "plasmonic_quality_−ε1/ε2_at_633_nm": 1.0, "colour_CIELAB": {"L*": 84, "a*": 1, "b*": 7, "C*": 7}, "sunlight_absorbed_by_an_opaque_piece_percent": 26, "daylight_through_a_10_nm_film_percent": 31, "width_of_hyperbolic_range_eV": 0.0, "absorption_of_a_small_sphere_in_water_um2_per_um3": {"400 to 700 nm": 20, "700 to 1350 nm": 3.1}, "mean_interband_ε2_from_800_to_2500_nm": 35}, "ground_state": {"method": "r²SCAN", "program": "dft", "energy_above_hull_meV_per_atom": 58, "magnetic_order": "none"}, "notes_on_the_results": {"notes": ["The free electrons' plasma energy is 6.96 eV (7.8 along a, 6.4 along b and 6.5 along c). The plasmon is given for light polarised along a, where the crystal conducts best. With the transitions between bands, the lowest plasmon lies at 12.84 eV, where that polarisation's ε₁ rises through zero and ε₂, with the free electrons' part, is 1.2.", "For light polarised along a, the ε₂ of the transitions between bands is already over 1 at 0.3 eV, the lowest energy that is looked at, so no onset is given. A clear window, in which it stays under 1 just above the plasmon, is looked for only where the plasmon lies under 5 eV.", "At 633 nm, by axis, ε is −12 + 8.7i along a, −5.8 + 14i along b and −20 + 15i along c. Depending on the polarisation, it reflects 73% along a, 58% along b and 78% along c, a contrast of 21 points by the unrounded values.", "The absorption of a small sphere of it in water has no strong, clear peak between 0.5 and 5 eV, but rises to 101 μm² per μm³ by 5 eV. The sphere's plasmon needs ε₁ near −3.5 and a small ε₂."]}, "run_times": {"this_property": ["r²SCAN single point with independent-particle optics (11 atoms, 384 k-points, 192-point k-mesh for the optics, 140 bands, k·p interpolation between the k-points): 2.4 min on 4 vCPUs (Intel Xeon)."]}}